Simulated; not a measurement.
{"title": "A matched pair for the selective deposition of HfO₂: HfCl₄, with no inhibitor, on Cu(111) and on H-terminated Si₃N₄", "precursor": "HfCl₄ [hafnium tetrachloride]", "series": ["Selective deposition: each precursor, with no inhibitor, on two surfaces. The first is bare Cu(111), and the second is β-Si₃N₄(0001) with 6.0 Si–H and 6.0 NH per nm²", "Selective deposition: HfCl₄ [hafnium tetrachloride], with no inhibitor, on two surfaces. The first is bare Cu(111), and the second is each member in turn"], "method": "Plane-wave PAW DFT, on periodic slabs. Learned potentials quenched any glass and proposed the poses and paths, and r²SCAN+rVV10 refined the lowest, so it gives the structures, bond lengths and charges. The other functionals' energies are single points on those structures, with hybrids only where the slab has a gap. A lower pose or path may exist, and only a few sorts of first reaction were searched.", "known_errors": "Such calculations failed our test of whether they predict a measured selectivity. A kinetic rule, which we fixed beforehand, turned their energies into a call of growth on one surface, on the other, or with no selectivity. It was right for 22 of 50 published cases (44%), where always saying “no selectivity” is right for 25. Of the 25 selective cases it got 6 and had 3 backwards, and it called 9 of the other 25 selective. Where all the functionals agreed it was right for 19 of 38. On 24 further cases it got 11, as does that same guess. This tests the slabs, the energies and that rule together, and says nothing of any one energy's accuracy. The simpler comparisons of rates that are given here weren't tested themselves, and neither they nor the methods' agreement should be read as a forecast of whether or where a film grows. Each surface is one small, ideal patch, which is taken to stay as it is. A rate is that of the most reactive site that was found, however scarce, so a face with few such sites can seem as reactive as one with many. Steps, grain boundaries, dirt, later reactions, the precursor's decomposition in the gas and the growth of nuclei are left out, so a ratio of first steps' rates isn't a film's selectivity. This method's transition states missed our check against measurements: r²SCAN+rVV10 put 18 of 19, mostly of small molecules on silicon and metals, lower against the gas than experiments do, and was off by 0.38 eV on average (76% of their mean size, or 3.7 decades in a rate at 250 °C), and rev-vdW-DF2 by 0.30 eV (59%). A second check judged r²SCAN+rVV10's mean errors by pass marks that we fixed beforehand. Its measurements are mostly of small molecules, and its desorptions mostly of weakly bound ones, near 200 K. The 55 free-energy barriers to desorption from metals were 22% off, mostly too high, which passes, but is no better than guessing one value for all (rev-vdW-DF2 was 30% off, mostly too low, and misses). Without Au and Ag r²SCAN+rVV10's error is 32%, which would miss. The 31 on bare oxides and graphite were 18% off, which passes (rev-vdW-DF2 was 29% off, and misses). The 20 prefactors of desorption were 1.5 decades off, mostly too high, which only just passes, but is no better than guessing one value for all. The 16 free-energy barriers to a first reaction on metals were 26% off, mostly too low, which misses (rev-vdW-DF2 was 26% off, mostly too low, and misses). The 14 free-energy barriers to a layer's decomposition on metals were 51% off, mostly too high, which misses, and is no better than guessing one value for all (rev-vdW-DF2 was 50% off, and misses). The worst was four times too high, in a perfect layer that left its fragments no free site, and 3 more layers gave no value. The 10 chances that a precursor reacts at a collision were 4.2 decades off, too high in 8, which misses, and is no better than guessing one value for all (rev-vdW-DF2 was 4.0 decades off, too high in 8, and misses). About half of those references are our estimates from the dose that saturates a face, whereas the calculation is for its best site. The 12 chances that H₂ or CH₄ reacts at a collision with a metal were 1.6 decades off, too high in 12, which passes (rev-vdW-DF2 was 1.0 decades off, too high in 10, and passes). The 43 full layers' densities were 27% off, which misses. On metals the outcome was right for 42 of 43 molecules that react on heating, and 18 of 27 that leave whole, which misses. Another 5 of its slowest cases hadn't ended. No rate was checked for a precursor of Mo, Ru or Hf, on a native oxide, or for any precursor on a layer.", "definitions": "Energies are electronic ones, in eV, with no zero-point term. A binding energy, a top and a reaction energy count from the surface and the molecule apart, and are negative where they lie lower. A reaction's top is its highest saddle, or what stands in for one, and its products may lie higher still. Its barrier is that top above the whole molecule's bound state, as it's given. No barrier was searched between that state and the gas or a path's start, so the desorption barrier is taken as the binding's size. A reaction's values are those of the site where its path was followed, and its product may lie lower at another. A table of the fastest reaction's rates takes each method's own fastest at each temperature. A star marks what is bound to the surface, and ·H a molecule or ligand that has taken up a hydrogen.", "rates": {"about": "Rates are by transition-state theory, from each named method's energies on r²SCAN+rVV10's structures, with a value for each temperature. The spread is the range of the methods' logarithms. rev-vdW-DF2 and optB88-vdW are close kin, so their agreement shows little. Gases are ideal, with their translation, rigid rotation, symmetry number and spin. Calculated vibrations are r²SCAN+rVV10's harmonic ones, of the whole molecule and of the surface's light atoms that it engages. A small imaginary one counts as real, and any under 50 cm⁻¹ is raised to that. Estimated vibrations come from a rule of ours, which turns a gas's rigid motions into soft vibrations and is fitted to calculated ones, so their prefactors are only typical ones. On 919 calculated states, most of them outside that fit, it misses the free energy's thermal part by 12% on average (about 13-fold in a rate at 280 °C), and by far more with bulky ligands, so it's shifted to match a like calculated state where there is one. Every site is taken to cover 0.2 nm², to match the calculated one, to ignore its neighbours and to trap each molecule that strikes it while it's empty. Desorption follows from that by detailed balance. “At once” marks a constant over kT/h, about 10¹³ s⁻¹, where this theory fails and no spread is given. A reaction's rate is how fast an unreacted site is converted for good, if that were its only reaction. A product can fall back until its by-product leaves, or until a further step uses it up, which is assumed to take a second. Only the time that a site spends unreacted is counted, so a rate can exceed that step's. The rate includes the wait for a molecule, so it can't exceed the collisions, and methods that all reach that limit may still differ on the barrier. Tunnelling, other conformers and a weakly bound molecule's free gliding are left out, so the spread isn't the whole error. These are single steps on an ideal face, and not rates of growth.", "celsius": [150, 250, 350], "pressures_Pa": {"precursor": 10}}, "surfaces": {"Cu(111)": {"is": "bare Cu(111)", "work_function_eV": {"r²SCAN+rVV10": 4.93}}, "H-terminated Si₃N₄": {"is": "β-Si₃N₄(0001) with 6.0 Si–H and 6.0 NH per nm²", "note": "The crystal's own narrow channels run straight through the slab, to its held back.", "slab's_band_edges_from_the_vacuum_eV": {"r²SCAN+rVV10": {"highest_filled": -5.17, "lowest_empty": -0.59}, "HSE06-D3(BJ)": {"highest_filled": -5.73, "lowest_empty": -0.74}}}}, "precursor_on_the_clean_surfaces": {"Cu(111)": {"cell": "0.88 nm², 64 atoms before the gas, 4×4 k-points and 510 eV", "whole_molecule": {"held_by": "4 bonds between its Hf and the face's Cu and 3 bonds between its Cl and the face's Cu", "shortest_distances_Å": {"its Hf to the face's Cu": 2.51, "its Cl to the face's Cu": 2.43}, "its_most_stretched_bond": "Hf–Cl, by 8%", "bader_charge_of_the_bound_molecule_e": -0.3, "binding_energy_eV": {"r²SCAN+rVV10": -1.24, "rev-vdW-DF2": -0.72, "optB88-vdW": -0.78, "spread": "0.52 eV (42%)"}, "vibrations": "calculated", "desorption": {"log10_prefactor_per_second_at_250_C": 16.5, "log10_rate_constant_per_second": {"r²SCAN+rVV10": [3.0, 5.6, 7.4], "rev-vdW-DF2": [9.2, 10.6, 11.6], "optB88-vdW": [8.5, 10.1, 11.1], "spread": [6.2, 5.0, 4.2]}}}, "fastest_reaction_by_r²SCAN+rVV10_at_250_C": {"equation": "HfCl₄ → HfCl₃* + Cl*", "doubts": ["Some of these results are doubtful; see the notes after them."], "sort": "scission of its Hf–Cl bond", "lengths_at_its_top_Å": {"Hf–Cl, parting": 2.95}, "bader_charge_of_the_gas's_atoms_at_its_end_e": -0.21, "barrier_eV": {"r²SCAN+rVV10": 0.13, "rev-vdW-DF2": 0.08, "optB88-vdW": 0.08, "spread": "0.05 eV (38%)"}, "top_eV": {"r²SCAN+rVV10": -1.11, "rev-vdW-DF2": -0.64, "optB88-vdW": -0.7, "spread": "0.47 eV (42%)"}, "reaction_energy_eV": {"r²SCAN+rVV10": -1.19, "rev-vdW-DF2": -0.71, "optB88-vdW": -0.77, "spread": "0.48 eV (40%)"}, "vibrations": "calculated", "log10_prefactor_per_second_at_250_C": 12.8, "notes_on_the_results": {"doubts": ["By r²SCAN+rVV10 at 250 °C its product mostly falls back, so its rate rests on the assumed further step, and would be higher if that is quicker, as when its parts move apart on the metal or one of them desorbs."]}}, "log10_rate_of_the_fastest_reaction_per_site_per_second": {"r²SCAN+rVV10": [0.0, -1.4, -3.1], "rev-vdW-DF2": [-4.6, -6.1, -7.0], "optB88-vdW": [-3.9, -5.5, -6.5], "spread": [4.6, 4.7, 3.9]}}, "H-terminated Si₃N₄": {"cell": "1.50 nm², 141 atoms before the gas, 1×1 k-points and 510 eV", "whole_molecule": {"held_by": "1 hydrogen bond between its Cl and the face's H", "shortest_distances_Å": {"its Cl to the face's H": 2.56}, "bader_charge_of_the_bound_molecule_e": -0.05, "binding_energy_eV": {"r²SCAN+rVV10": -0.66, "rev-vdW-DF2": -0.56, "optB88-vdW": -0.73, "HSE06-D3(BJ)": -0.89, "ωB97M-V": -0.74, "spread": "0.33 eV (50%)"}, "vibrations": "calculated", "desorption": {"log10_prefactor_per_second_at_250_C": 16.3, "log10_rate_constant_per_second": {"r²SCAN+rVV10": [9.6, 10.9, 11.8], "rev-vdW-DF2": [10.8, 11.9, 12.6], "optB88-vdW": [8.8, 10.3, 11.2], "HSE06-D3(BJ)": [7.0, 8.8, 10.0], "ωB97M-V": [8.8, 10.2, 11.2], "spread": [3.8, 3.1, 2.6]}}}, "fastest_reaction_by_r²SCAN+rVV10_at_250_C": {"equation": "Si–H* + HfCl₄ → Si–Cl* + HfHCl₃", "sort": "a swap of its Cl for the hydrogen of the face's Si–H", "lengths_at_its_top_Å": {"Si–H, parting": 1.62, "Si–Cl, forming": 2.53, "Hf–H, forming": 1.96}, "barrier_eV": {"r²SCAN+rVV10": 1.59, "rev-vdW-DF2": 1.56, "optB88-vdW": 1.64, "HSE06-D3(BJ)": 1.53, "ωB97M-V": 1.61, "spread": "0.11 eV (7%)"}, "top_eV": {"r²SCAN+rVV10": 0.92, "rev-vdW-DF2": 0.99, "optB88-vdW": 0.9, "HSE06-D3(BJ)": 0.64, "ωB97M-V": 0.87, "spread": "0.35 eV (38%)"}, "reaction_energy_with_the_by_product_in_the_gas_eV": {"r²SCAN+rVV10": 1.05, "rev-vdW-DF2": 1.03, "optB88-vdW": 1.03, "HSE06-D3(BJ)": 0.94, "ωB97M-V": 0.92, "spread": "0.13 eV (12%)"}, "desorption_barrier_of_the_by_product_eV": {"r²SCAN+rVV10": 0.74, "rev-vdW-DF2": 0.61, "optB88-vdW": 0.73, "HSE06-D3(BJ)": 0.91, "ωB97M-V": 0.83, "spread": "0.30 eV (41%)"}, "vibrations": "calculated", "log10_prefactor_per_second_at_250_C": 11.4}, "log10_rate_of_the_fastest_reaction_per_site_per_second": {"r²SCAN+rVV10": [-13.2, -10.9, -9.3], "rev-vdW-DF2": [-14.0, -11.5, -9.9], "optB88-vdW": [-12.9, -10.7, -9.1], "HSE06-D3(BJ)": [-9.8, -8.2, -7.0], "ωB97M-V": [-12.6, -10.4, -8.9], "spread": [4.2, 3.3, 2.9]}, "other_reactions": [{"equation": "N–H* + HfCl₄ → N–HfCl₃* + HCl", "doubts": ["Some of these results are doubtful; see the notes after them."], "r²SCAN+rVV10": {"top_eV": 1.51, "reaction_energy_with_the_by_product_in_the_gas_eV": 0.28}, "notes_on_the_results": {"doubts": ["Another proposed path, which might be lower, came to nothing in DFT."]}}, {"equation": "Si–H* + HfCl₄ → Si–HfCl₃* + HCl", "r²SCAN+rVV10": {"top_eV": 1.66, "reaction_energy_with_the_by_product_in_the_gas_eV": 1.73}}]}}, "comparison": {"about": "These are calculated steps on ideal slabs, and no forecast of whether or where a film grows, even where the methods agree. A rule that we built on such steps called 22 of 50 published cases of selective deposition rightly (44%), where always saying “no selectivity” gets 25. What follows comes from the same states as the rates above. The precursor's uptake is how often an empty site gains it for at least a second. Where the bound molecule stays that long, every collision is assumed to count, less any that a calculated saddle before that state turns back. Otherwise it's the collisions times the chance of its likeliest reaction that leaves its central atom there. It has a range where a product can fall back or carry that atom off, or where the whole molecule, if it ignored its neighbours, would fill most sites but leaves within a second, as the further step that uses that state up takes a second or no time. Where r²SCAN+rVV10 has a by-product leave within that second, its calculated exit is the further step, and gives no range.", "log10_of_the_precursor's_uptake_on_Cu(111)_over_that_on_H-terminated Si₃N₄": {"r²SCAN+rVV10": ["14.3 to 24.3", "9.5 to 20.6", "6.2 to 18.1"], "rev-vdW-DF2": ["9.3 to 24.8", "5.5 to 21.0", "2.8 to 18.4"], "optB88-vdW": ["9.0 to 23.6", "5.2 to 20.1", "2.6 to 17.6"], "spread": [5.3, 4.3, 3.6]}, "at_250_C": "By r²SCAN+rVV10, on Cu(111) the precursor is taken up by reacting (HfCl₄ → HfCl₃* + Cl*), at about 10^-1 s⁻¹, or at about 10^4 s⁻¹ if that product, which can fall back, is used up at once. On H-terminated Si₃N₄ the precursor is taken up by reacting (N–H* + HfCl₄ → N–HfCl₃* + HCl), at under 10^-10 s⁻¹. On H-terminated Si₃N₄ that reaction may have an easier way than the one that is given, so the rate may be too low. Its calculated uptake is at least tenfold faster on Cu(111) by all 3 methods."}, "run_times": {"about": "Measured hours of all the calculations that this pair draws on, most of which other records share. A card is a GPU.", "programs": ["dft", "dft", "PET-MAD-S 1.6.0", "simple-dftd3 1.7"], "r²SCAN+rVV10": {"core_hours": 136.1}, "rev-vdW-DF2": {"core_hours": 15.07}, "optB88-vdW": {"core_hours": 16.34}, "HSE06-D3(BJ)": {"core_hours": 19.2}, "ωB97M-V": {"core_hours": 82.09}, "searches, and other runs": {"core_hours": 106.1, "card_hours": 0.05}}}